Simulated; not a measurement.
{"formula": "HgRhF6", "space_group": "R-3", "property": "altermagnetism and spin splitting", "method": {"name": "r²SCAN", "program": "dft", "known_error": "Its classing of a given order agreed with a second analysis for all 137 antiferromagnets in our tests, so it is as sure as the calculated order and structure."}, "notes": ["These values belong to the calculated collinear order, which may well not be the real one, and another order would have others.", "The values leave out spin–orbit coupling.", "The remaining notes are on the crystal's structure and ground state.", "The magnetic orders were compared without spin–orbit coupling, which is strong on Rh, and can change which is lowest.", "r²SCAN can choose the wrong magnetic order, or give one to a crystal that really has none."], "caution": "The crystal's structure or ground state is in some doubt; see the notes after the results.", "structure": {"cell": {"a": 5.146, "c": 14.646}, "sites": [["Hg", "3a", 0, 0, 0], ["Rh", "3b", 0, 0, 0.5], ["F", "18f", 0.0202, 0.3784, 0.0899]], "relaxed_in": "r²SCAN", "starting_structure": "a calculated one from the Materials Project"}, "values": {"is_altermagnet": false, "largest_spin_moment_within_a_sphere_μB": 0.58}, "ground_state": {"method": "r²SCAN", "program": "dft", "energy_above_hull_meV_per_atom": 0, "magnetic_order": "antiferromagnetic", "kind_of_order_is_decided_in_this_method": false}, "notes_on_the_results": {"notes": ["In the calculated order, spins are opposed in 2/3 of the Rh–Rh pairs at 5.15 Å and in 1/3 at 5.71 Å. The real crystal's pattern can be another.", "It isn't an altermagnet, since a translation takes one spin's atoms to the other's, which makes the two spins' bands the same at every k-point. None of the orders that were searched is one.", "The remaining notes are on the crystal's structure and ground state.", "The magnetic order is undecided, since the lowest states are too close to rank with confidence.", "The gap depends on the order: in r²SCAN and on the same k-points, another state, with a net moment of 1.0 μB per formula unit, has a gap that is 0.10 eV narrower.", "Without a U, the gap in r²SCAN of a compound with moments on an open d shell can be several times too narrow."]}}